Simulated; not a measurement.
{"formula": "La4Bi2O9", "space_group": "P1", "property": "surface energy and band edges", "of": {"face": "(1 0 1)", "terminations": ["O, with La at 0.29 Å beneath it as cut", "BiO, with O at 0.32 Å beneath it as cut"]}, "method": {"name": "r²SCAN on a slab", "program": "dft"}, "notes": ["The cut breaks 6.2 La–O (2.33 to 2.51 Å) and 4.7 Bi–O (2.10 to 2.49 Å) bonds per nm², for the two new faces together.", "The slab's two sides differ, so its energy and stress are their means, and any pair of numbers is in the order of the terminations.", "The slab is bare and stoichiometric. A learned potential (PET-OMat) chose its cut.", "The values leave out spin–orbit coupling.", "The remaining notes are on the crystal's structure and ground state.", "With spin–orbit coupling a gap in r²SCAN is usually too narrow, so it needn't be nearer the real one than the gap without."], "caution": "Some of these results are doubtful; see the notes after them.", "values": {"mean_surface_energy_J_per_m2": null, "ionisation_energy_eV": null, "electron_affinity_eV": null}, "structure": {"cell": {"a": 5.815, "b": 5.842, "c": 9.325, "alpha": 108.78, "beta": 93.94, "gamma": 92.45}, "sites": [["La", "1a", 0, 0, 0], ["La", "1a", 0.0092, 0.3597, 0.723], ["La", "1a", 0.0465, 0.6783, 0.3611], ["La", "1a", 0.5638, 0.4941, 0.0176], ["Bi", "1a", 0.4609, 0.8434, 0.7441], ["Bi", "1a", 0.6219, 0.0811, 0.3179], ["O", "1a", 0.1668, 0.598, 0.5796], ["O", "1a", 0.2702, 0.1703, 0.8591], ["O", "1a", 0.2928, 0.7077, 0.9003], ["O", "1a", 0.3832, 0.7468, 0.2599], ["O", "1a", 0.7608, 0.6578, 0.844], ["O", "1a", 0.7666, 0.1747, 0.8648], ["O", "1a", 0.8241, 0.8332, 0.1748], ["O", "1a", 0.837, 0.3302, 0.2028], ["O", "1a", 0.8519, 0.0498, 0.4926]], "relaxed_in": "r²SCAN", "starting_structure": "a calculated one from the Materials Project", "slab": {"atoms": 75, "thickness_A": 23.3, "surface_cell": {"a": 5.84, "b": 11.32, "gamma": 104.1}}}, "ground_state": {"method": "r²SCAN", "program": "dft", "energy_above_hull_meV_per_atom": 96, "magnetic_order": "none"}, "notes_on_the_results": {"notes": ["As cut, the slab has an electric field inside, from a polar cut or from charge that passes between its sides, and it wasn't relaxed. Another termination of this face needn't have one. Such a field tilts a slab's levels, and makes its energy depend on its thickness. So its figures are unreliable, and none is given as a value.", "The remaining notes are on the crystal's structure and ground state.", "The crystal's relaxation moved far from the starting structure.", "Without spin–orbit coupling, a wide gap in r²SCAN of an oxide of Bi is typically within about 10% of the measured edge of absorption."], "on_the_method": {"known_error": "None applies, since it gives no value."}}, "run_times": {"this_property": ["The learned potential PET-OMat, first guess at the structure, which DFT may not use (15 atoms): 17 s on 4 vCPUs (Intel Xeon).", "The learned potential PET-OMat, screening and relaxations of candidate slabs, 5 runs (at most 128 atoms): from 1.8 min (1 face) to 8.7 min (16 faces) on 16 vCPUs, summing to 16 min.", "r²SCAN single point, 20 runs: from 17 s (30 atoms, 32 k-points) to 7.9 min (90 atoms, 35 k-points, cell with vacuum) on 16 vCPUs (Intel Xeon), summing to 51 min.", "r²SCAN single point, 6 runs: from 21 s (15 atoms, 48 k-points) to 72 s (30 atoms, 6 k-points, cell with vacuum) on 4 vCPUs (Intel Xeon), summing to 3.6 min.", "r²SCAN single point (180 atoms, 20 k-points, cell with vacuum): 8.0 min on 32 vCPUs (AMD EPYC).", "r²SCAN relaxation in a fixed cell, 2 runs (6 k-points, cell with vacuum): 33 s (30 atoms, 9 steps) and 51 s (45 atoms, 10 steps) on 16 vCPUs (Intel Xeon).", "r²SCAN single point with band energies (45 atoms, 12 k-points, bands at 22 k-points, cell with vacuum): 99 s on 16 vCPUs (Intel Xeon).", "r²SCAN single point with band energies, 2 runs (15 atoms, bands at 1 k-point): 15 s (24 k-points) and 26 s (36 k-points) on 4 vCPUs (Intel Xeon).", "HSE06 single point with band energies (15 atoms, 36 k-points, bands at 3 k-points): 42 s on 16 vCPUs (AMD EPYC).", "HSE06 single point (30 atoms, 6 k-points, cell with vacuum): 77 s on 16 vCPUs (Intel Xeon).", "Together these used 24 vCPU-hours.", "These runs were for 7 cuts of its faces together."]}}